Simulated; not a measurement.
{"formula": "Pd5Pt4", "space_group": "I4/mmm", "property": "Bader charges", "method": {"name": "r²SCAN, with Bader's analysis of the density", "program": "our DFT code", "known_error": "In our tests on over 100 crystals, our DFT code's and VASP's mean charges of an element differed by 0.01 e in the median, and by about 0.3 e at most, in perchlorates, where our DFT code's match a calculation with all the electrons."}, "notes": ["A Bader charge is not an oxidation state: in a salt it's usually smaller, and in an alloy it also counts how the atoms share the space.", "Our own script averages the atoms' charges, and gives any maximum of the density on a bond between two like atoms of a non-metal or metalloid to those atoms.", "Electrons between the atoms, as in an electride, count as an atom's unless the density has a maximum there.", "The values leave out spin–orbit coupling."], "values": {"mean_charges_e": {"Pd": 0.07, "Pt": -0.09}, "mean_basin_volumes_Å3": {"Pd": 14.5, "Pt": 16.1}}, "structure": {"cell": {"a": 9.976, "c": 2.753}, "sites": [["Pd", "2a", 0, 0, 0], ["Pd", "8h", 0.3341, 0.3341, 0], ["Pt", "8i", 0.3317, 0, 0]], "relaxed_in": "r²SCAN", "starting_structure": "a calculated one from the Alexandria database"}, "ground_state": {"method": "r²SCAN", "program": "our DFT code", "energy_above_hull_meV_per_atom": 52, "magnetic_order": "none"}, "run_times": {"this_property": ["Our DFT code, r²SCAN single point with Bader charges (9 atoms, 648 k-points): 23 s on 4 vCPUs (AMD EPYC)."]}}